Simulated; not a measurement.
{"formula": "CuB2O4", "space_group": "I-42d", "property": "phonon spectrum", "method": {"name": "harmonic phonons by finite displacements in r²SCAN", "program": "The DFT code for the forces and phonopy 4.13 for the interpolation, with our own scripts for the force constants and sums", "known_error": "In our tests of r²SCAN on magnetic insulators, mostly with a U, the highest optical frequency at Γ, without any longitudinal shift, was typically 1% from the measured one and at worst 35% (17 crystals), and the entropy, which lacks the spins' part, up to 22% too low (4)."}, "notes": ["The force constants are from frozen waves at 4 distinct wavevectors, on a superlattice that is at least 11 Å across.", "Its magnetic state has less symmetry than its space group, as has any distortion that comes with it, which can split modes, and where it makes two kinds of one named point, the softer is listed.", "The LO–TO splitting is from Born charges and ε∞ found by perturbation theory with PBEsol+U, on the crystal as relaxed in PBEsol+U, with a U of 7 eV on Cu, so the longitudinal modes and the highest frequency are less sure than the rest.", "The sums over the modes are given whether or not the crystal survives to each temperature, and leave out anharmonicity, thermal expansion and the spins' part.", "The forces are those of its calculated ferrimagnetic order at 0 K.", "An instability between the calculated wavevectors could be missed, as could a weak one to a uniform strain.", "The Debye temperature is that of a Debye spectrum with the same mean frequency, and can lie far from the usual one, which rests on the sound waves.", "The dispersion's lines are in the reciprocal axes of the conventional cell, and run from Γ up to the wave that doubles the primitive cell. A point with * is interpolated, which is least sure for the lowest branches, and can make a real mode imaginary. At ζ = 0 the longitudinal modes have their shift for that direction. The moments make some equivalent directions unlike. Each line is only one of those, and its indices don't say which. Only the lowest and the highest modes are listed, and … stands for the rest.", "Wavevectors q are in the reciprocal axes of the conventional cell. After ≡ comes the shortest equivalent one.", "The remaining notes are on the crystal's structure and ground state.", "r²SCAN can choose the wrong magnetic order, or give one to a crystal that really has none."], "caution": "The crystal's structure or ground state is in some doubt; see the notes after the results.", "structure": {"cell": {"a": 11.483, "c": 5.626}, "sites": [["Cu", "4a", 0, 0, 0], ["Cu", "8d", 0.4182, 0.25, 0.125], ["B", "8d", 0.9995, 0.25, 0.125], ["B", "16e", 0.1477, 0.6851, 0.4473], ["O", "8d", 0.2528, 0.25, 0.125], ["O", "8d", 0.5837, 0.25, 0.125], ["O", "16e", 0.0697, 0.6588, 0.2448], ["O", "16e", 0.074, 0.1879, 0.2979]], "relaxed_in": "r²SCAN", "starting_structure": "a measured one from the Crystallography Open Database"}, "values": {"has_imaginary_modes": false, "highest_frequency_cm-1": 1205, "optical_frequencies_at_gamma_cm-1": [110, 131, 144, 144, 147, 150, 190, 190, 203, 210, 210, 211, 211, 219, 219, 248, 257, 259, 262, 262, 272, 279, 279, 279, 302, 302, 309, 316, 332, 356, 357, 357, 372, 383, 388, 388, 398, 421, 421, 422, 439, 439, 466, 475, 475, 483, 498, 498, 507, 515, 527, 556, 558, 558, 568, 568, 586, 592, 596, 601, 617, 619, 619, 631, 673, 673, 688, 692, 696, 718, 723, 723, 739, 776, 776, 778, 788, 788, 796, 853, 862, 866, 866, 875, 882, 882, 887, 893, 898, 906, 906, 906, 908, 908, 910, 918, 928, 928, 958, 964, 972, 972, 987, 995, 995, 1010, 1018, 1018, 1018, 1027, 1049, 1060, 1072, 1073, 1073, 1099, 1117, 1117, 1122, 1143, 1163, 1163, 1197], "frequencies_at_zone_boundary_cm-1": {"q = (1/2, 1/2, 0)": [100, 100, 107, 107, 127, 127, 151, 151, 160, 160, 188, 188, 194, 194, 206, 206, 221, 221, 237, 237, 250, 250, 282, 282, 296, 296, 302, 302, 311, 311, 318, 318, 335, 335, 375, 375, 385, 385, 394, 394, 418, 418, 436, 436, 455, 455, 483, 483, 487, 487, 498, 498, 502, 502, 546, 546, 561, 561, 594, 594, 597, 597, 610, 610, 627, 627, 651, 651, 684, 684, 693, 693, 716, 716, 740, 740, 765, 765, 794, 794, 813, 813, 833, 833, 872, 872, 878, 878, 885, 885, 892, 892, 901, 901, 905, 905, 909, 909, 920, 920, 957, 957, 978, 978, 993, 993, 1004, 1004, 1019, 1019, 1026, 1026, 1046, 1046, 1066, 1066, 1084, 1084, 1097, 1097, 1120, 1120, 1183, 1183, 1188, 1188], "q = (0, 0, 1) ≡ (1, 0, 0)": [101, 101, 118, 118, 130, 130, 141, 141, 151, 152, 159, 159, 189, 189, 221, 221, 234, 234, 252, 252, 265, 265, 281, 281, 289, 289, 304, 304, 308, 308, 346, 346, 351, 351, 354, 354, 359, 359, 386, 386, 398, 398, 451, 451, 467, 467, 471, 471, 492, 492, 498, 498, 501, 501, 514, 514, 579, 579, 584, 584, 588, 588, 638, 638, 642, 642, 651, 651, 668, 668, 704, 704, 710, 710, 736, 736, 786, 786, 786, 786, 805, 805, 844, 844, 866, 866, 876, 876, 881, 881, 887, 887, 894, 894, 900, 901, 906, 906, 927, 927, 957, 957, 982, 982, 992, 992, 1012, 1012, 1021, 1021, 1028, 1028, 1053, 1053, 1067, 1067, 1077, 1077, 1088, 1088, 1119, 1119, 1174, 1174, 1203, 1203], "q = (1/2, 0, 1/2)": [124, 125, 129, 135, 142, 144, 148, 174, 180, 185, 189, 192, 201, 202, 217, 220, 225, 228, 239, 251, 259, 259, 263, 273, 280, 284, 290, 292, 296, 297, 314, 323, 331, 338, 346, 353, 357, 364, 390, 400, 401, 406, 449, 454, 454, 460, 464, 472, 487, 490, 509, 516, 524, 529, 538, 538, 554, 556, 564, 571, 572, 588, 598, 621, 653, 660, 674, 683, 690, 701, 708, 710, 714, 722, 741, 756, 757, 762, 782, 784, 802, 806, 809, 822, 835, 848, 878, 883, 885, 885, 895, 896, 896, 901, 905, 911, 914, 914, 926, 931, 940, 951, 964, 975, 1000, 1001, 1008, 1011, 1022, 1025, 1036, 1038, 1045, 1046, 1052, 1059, 1066, 1089, 1104, 1112, 1130, 1130, 1162, 1169, 1175, 1188]}, "dispersion_cm-1": {"(ζ, 0, 0)": {"ζ = 0": [0, 0, 0, 110, 131, 144, 144, 147, 150, 190, 190, 203, 210, 210, 211, 212, 219, 220, "…", 1143, 1161, 1163, 1189, 1197], "ζ = 1/2*": [68, 71, 116, 118, 127, 138, 140, 149, 157, 158, 181, 184, 192, 198, 200, "…", 1122, 1168, 1178, 1189, 1204], "ζ = 1": [101, 101, 118, 118, 130, 130, 141, 141, 151, 152, 159, 159, 189, 189, 221, 221, 234, 234, 252, 252, 265, 265, 281, 281, "…", 1088, 1088, 1119, 1119, 1174, 1174, 1203, 1203]}, "(ζ, ζ, 0)": {"ζ = 0": [0, 0, 0, 110, 131, 144, 144, 147, 150, 190, 190, 203, 210, 210, 211, 212, 219, 220, "…", 1143, 1161, 1163, 1189, 1197], "ζ = 1/4*": [53, 60, 90, 113, 128, 136, 144, 149, 150, 170, 189, 195, 198, 206, 208, "…", 1126, 1169, 1177, 1189, 1193], "ζ = 1/2": [100, 100, 107, 107, 127, 127, 151, 151, 160, 160, 188, 188, 194, 194, 206, 206, 221, 221, 237, 237, 250, 250, 282, 282, 296, 296, "…", 1120, 1120, 1183, 1183, 1188, 1188]}, "(0, 0, ζ)": {"ζ = 0": [0, 0, 0, 110, 131, 144, 144, 147, 150, 190, 190, 203, 210, 211, 211, 215, 219, 219, 248, 257, 260, "…", 1122, 1143, 1153, 1163, 1163, 1197], "ζ = 1/2*": [128, 128, 129, 129, 143, 148, 153, 153, 190, 191, 198, 198, 202, 206, 207, 207, 235, 235, 250, 254, 254, "…", 1122, 1133, 1162, 1174, 1174, 1186], "ζ = 1": [101, 101, 118, 118, 130, 130, 141, 141, 151, 152, 159, 159, 189, 189, 221, 221, 234, 234, 252, 252, 265, 265, 281, 281, "…", 1088, 1088, 1119, 1119, 1174, 1174, 1203, 1203]}}, "density_of_states": {"bin_width_cm-1": 100, "percent_of_modes": [1, 10, 12, 10, 8, 9, 7, 8, 10, 10, 10, 6, 0]}, "mean_frequency_cm-1": 625, "mean_frequency_by_element_cm-1": {"Cu": 220, "B": 858, "O": 610}, "debye_temperature_of_the_mean_frequency_K": 1199, "widest_gap_cm-1": 10, "branch_groups": [{"branches": 122, "range_cm-1": [0, 1143], "kinetic_energy_percent": {"O": 58, "B": 27, "Cu": 15}}, {"branches": 4, "range_cm-1": [1153, 1205], "kinetic_energy_percent": {"B": 74, "O": 26}}], "zero_point_energy_meV_per_atom": 116.3, "vibrational_free_energy_meV_per_atom": {"50 K": 116, "100 K": 116, "200 K": 112, "298 K": 104, "600 K": 53, "1000 K": -62}, "vibrational_entropy_J_per_K_mol_atoms": {"50 K": 0.3, "100 K": 1.7, "200 K": 5.7, "298 K": 10.1, "600 K": 21.9, "1000 K": 33.0}, "isochoric_heat_capacity_J_per_K_mol_atoms": {"50 K": 0.9, "100 K": 3.5, "200 K": 8.7, "298 K": 13.1, "600 K": 20.2, "1000 K": 23.0}, "isochoric_specific_heat_at_298_K_J_per_g_K": 0.613, "mean_on_site_force_constant_N_per_m": {"Cu": 232, "B": 514, "O": 418}, "rms_displacement_along_one_axis_at_298_K_Å": {"Cu": 0.064, "B": 0.058, "O": 0.062}, "rms_displacement_along_one_axis_at_0_K_Å": {"Cu": 0.038, "B": 0.048, "O": 0.048}, "rms_displacement_by_axis_at_298_K_Å": {"Cu": {"c": 0.066, "perpendicular to c": 0.063}, "B": {"c": 0.059, "perpendicular to c": 0.058}, "O": {"c": 0.064, "perpendicular to c": 0.061}}}, "ground_state": {"method": "r²SCAN", "program": "dft", "energy_above_hull_meV_per_atom": 0, "magnetic_order": "ferrimagnetic", "kind_of_order_is_decided_in_this_method": false}, "notes_on_the_results": {"notes": ["The optical frequencies at Γ are without the shift of the longitudinal modes, which takes none above the highest.", "The zone's boundary is listed only where a wave doubles the cell. The softest mode there has 60% of its kinetic energy on Cu and 30% on O. Cu moves furthest.", "The remaining notes are on the crystal's structure and ground state.", "The magnetic order is undecided, since the lowest states are too close to rank with confidence.", "The gap depends on the order: in r²SCAN and on the same k-points, another state, with opposed spins and no net moment, has a gap that is 0.13 eV wider.", "Without a U, the gap in r²SCAN of a compound with moments on an open d shell can be several times too narrow."]}, "run_times": {"this_property": ["r²SCAN single point, 286 runs (spin-polarised): from 39 s (42 atoms, 64 k-points) to 2.7 min (84 atoms, 32 k-points) on 16 vCPUs (AMD EPYC), summing to 7.8 h.", "PBEsol+U single point, 2 runs (42 atoms, 24 k-points, spin-polarised): 24 to 26 s each on 4 vCPUs (Intel Xeon).", "PBEsol+U single point (42 atoms, 160 k-points, spin-polarised): 31 s on 16 vCPUs (AMD EPYC).", "PBEsol+U search for the lowest filling of the orbitals (42 atoms, 3×3×3 k-mesh, spin-polarised, light settings): 48 s on 4 vCPUs (Intel Xeon).", "PBEsol+U relaxation (42 atoms, 24 k-points, spin-polarised, 4 steps): 13 s on 16 vCPUs (AMD EPYC).", "PBEsol+U single point with band energies, 2 runs (42 atoms, 160 k-points, spin-polarised): 57 s (bands at 12 k-points) and 72 s (bands at 37 k-points) on 16 vCPUs (Intel Xeon).", "PBEsol+U DFPT permittivity and Born charges with their ground state (42 atoms, 45 k-points, 96-point k-mesh for the field's response in a reduced basis, spin-polarised): 12 min on 16 vCPUs (AMD EPYC).", "phonopy, phonon spectrum and thermal properties from given force constants (42 atoms): 66 s on 4 vCPUs (Intel Xeon).", "phonopy, phonon density of states from given force constants (42 atoms): 25 s on 4 vCPUs (Intel Xeon).", "phonopy, phonon dispersion from given force constants (42 atoms): 2 s on 4 vCPUs (Intel Xeon).", "Together these used 130 vCPU-hours."]}}